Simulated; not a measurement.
{"series": "Guests making the same hops into vacancies of amorphous Ti₄₇N₃₃O₂₀: hop 1, between sites of Ti", "what_changes": "the guest", "about": "These values are gathered from the members' own records, and the series may have further members that aren't given here. A pair of members is compared in the methods that have both. The methods disagree on it if two put it in opposite orders, each by more than any stated margin, and it's otherwise too close to tell if one is within that margin. Signs are counted likewise. A percentage is null where the mean size is within the margin. Agreement between methods doesn't show that they're right.", "quantities": [{"quantity": "the energy of putting the guest on that site, against both elements, in eV", "methods_and_checks": ["Plane-wave PAW DFT, on paths that a learned potential proposed, in cells of 100 to 120 atoms that learned potentials quenched. The other methods are single points on them, and PBEsol's and RPBE's are scaled to their own volumes. This sort of host hasn't been checked. In metallic glasses, changes between guests in the main method's mean activation over the host's own atom missed those in measured activation energies of diffusion by 105% of their size. Sites differ, and one guest's barriers in one host scatter by a median 60% of their mean."], "members": [{"member": "Li", "r²SCAN": 1.23, "PBEsol": 1.43, "RPBE": 0.98}, {"member": "Be", "r²SCAN": 2.19, "PBEsol": 2.2, "RPBE": 1.82}, {"member": "B", "note": "With no vacancy beside it, the guest slid 1.2 Å off the site.", "r²SCAN": 2.82, "PBEsol": 2.86, "RPBE": 2.3}, {"member": "Na", "r²SCAN": 1.94, "PBEsol": 2.28, "RPBE": 1.88}, {"member": "Mg", "r²SCAN": 1.07, "PBEsol": 1.26, "RPBE": 1.04}, {"member": "Al", "r²SCAN": 1.45, "PBEsol": 1.51, "RPBE": 1.39}, {"member": "Si", "r²SCAN": 3.44, "PBEsol": 3.06, "RPBE": 3.12}, {"member": "P", "r²SCAN": 3.78, "PBEsol": 3.53, "RPBE": 3.32}, {"member": "V", "r²SCAN": 1.19, "PBEsol": 1.41, "RPBE": 1.26}, {"member": "Cr"}, {"member": "Mn"}, {"member": "Fe"}, {"member": "Co"}, {"member": "Ni"}, {"member": "Cu", "r²SCAN": 3.69, "PBEsol": 3.81, "RPBE": 3.34}, {"member": "Zn", "r²SCAN": 3.41, "PBEsol": 3.55, "RPBE": 3.24}, {"member": "Ga", "r²SCAN": 3.83, "PBEsol": 3.71, "RPBE": 3.55}, {"member": "Ge", "r²SCAN": 4.39, "PBEsol": 4.14, "RPBE": 3.87}, {"member": "Y", "r²SCAN": -0.47, "PBEsol": -0.49, "RPBE": -0.33}, {"member": "Zr", "r²SCAN": -0.22, "PBEsol": -0.27, "RPBE": -0.12}, {"member": "Nb", "r²SCAN": 1.39, "PBEsol": 1.29, "RPBE": 1.27}, {"member": "Mo", "r²SCAN": 2.72, "PBEsol": 2.58, "RPBE": 2.45}, {"member": "Ru", "r²SCAN": 3.33, "PBEsol": 3.49, "RPBE": 3.1}, {"member": "Rh", "r²SCAN": 3.51, "PBEsol": 3.67, "RPBE": 3.26}, {"member": "Pd", "r²SCAN": 3.88, "PBEsol": 3.97, "RPBE": 3.42}, {"member": "Ag", "r²SCAN": 4.47, "PBEsol": 4.65, "RPBE": 4.19}, {"member": "In", "r²SCAN": 4.54, "PBEsol": 4.58, "RPBE": 4.48}, {"member": "Sn", "r²SCAN": 4.91, "PBEsol": 4.74, "RPBE": 4.46}, {"member": "Sb", "r²SCAN": 5.37, "PBEsol": 4.98, "RPBE": 4.84}, {"member": "La", "r²SCAN": 0.69, "PBEsol": 0.58, "RPBE": 0.6}, {"member": "Hf", "r²SCAN": -0.18, "PBEsol": -0.19, "RPBE": -0.05}, {"member": "Ta", "r²SCAN": 1.39, "PBEsol": 1.29, "RPBE": 1.28}, {"member": "W", "r²SCAN": 3.21, "PBEsol": 2.94, "RPBE": 2.88}, {"member": "Re", "r²SCAN": 3.66, "PBEsol": 3.6, "RPBE": 3.39}, {"member": "Ir", "r²SCAN": 4.14, "PBEsol": 4.25, "RPBE": 3.85}, {"member": "Pt", "r²SCAN": 3.93, "PBEsol": 4.27, "RPBE": 3.4}, {"member": "Au", "r²SCAN": 5.16, "PBEsol": 5.27, "RPBE": 4.59}, {"member": "Bi", "r²SCAN": 5.77, "PBEsol": 5.34, "RPBE": 5.25}]}, {"quantity": "the guest's binding to the vacancy, positive where they attract, in eV", "methods_and_checks": ["Plane-wave PAW DFT, on paths that a learned potential proposed, in cells of 100 to 120 atoms that learned potentials quenched. The other methods are single points on them, and PBEsol's and RPBE's are scaled to their own volumes. This sort of host hasn't been checked. In metallic glasses, changes between guests in the main method's mean activation over the host's own atom missed those in measured activation energies of diffusion by 105% of their size. Sites differ, and one guest's barriers in one host scatter by a median 60% of their mean."], "members": [{"member": "Li", "note": "The pair falls from its start with hardly any barrier, so that is no resting place."}, {"member": "Be", "note": "Its record lists a doubt.", "r²SCAN": -0.15, "PBEsol": -0.26, "RPBE": -0.23}, {"member": "B", "note": "The guest's places with and without the vacancy are 1.1 Å apart, so the difference between two sites might count as binding."}, {"member": "Na", "r²SCAN": -0.05, "PBEsol": -0.09, "RPBE": -0.05}, {"member": "Mg", "note": "The guest's places with and without the vacancy are 1.5 Å apart, so the difference between two sites might count as binding."}, {"member": "Al", "note": "The guest's places with and without the vacancy are 1.5 Å apart, so the difference between two sites might count as binding."}, {"member": "Si", "note": "The guest's places with and without the vacancy are 1.6 Å apart, so the difference between two sites might count as binding."}, {"member": "P", "r²SCAN": -0.21, "PBEsol": -0.28, "RPBE": -0.19}, {"member": "V", "PBEsol": -0.09}, {"member": "Cr"}, {"member": "Mn"}, {"member": "Fe"}, {"member": "Co"}, {"member": "Ni"}, {"member": "Cu", "r²SCAN": -0.28, "PBEsol": -0.32, "RPBE": -0.28}, {"member": "Zn", "note": "Its record lists a doubt.", "PBEsol": -0.14, "RPBE": -0.15}, {"member": "Ga", "r²SCAN": -0.06, "PBEsol": -0.14, "RPBE": -0.15}, {"member": "Ge", "r²SCAN": -0.16, "PBEsol": -0.3, "RPBE": -0.18}, {"member": "Y", "r²SCAN": 0.31, "PBEsol": 0.13, "RPBE": 0.34}, {"member": "Zr", "r²SCAN": 0.24, "PBEsol": 0.16, "RPBE": 0.19}, {"member": "Nb", "r²SCAN": 0.01, "PBEsol": 0.0, "RPBE": -0.02}, {"member": "Mo", "note": "Its record lists a doubt.", "r²SCAN": -0.09, "PBEsol": -0.07}, {"member": "Ru", "r²SCAN": -0.15, "PBEsol": -0.12, "RPBE": -0.16}, {"member": "Rh", "r²SCAN": -0.2, "PBEsol": -0.15, "RPBE": -0.2}, {"member": "Pd", "r²SCAN": -0.33, "PBEsol": -0.36, "RPBE": -0.38}, {"member": "Ag", "r²SCAN": -0.13, "PBEsol": -0.16, "RPBE": -0.17}, {"member": "In", "r²SCAN": 0.1, "PBEsol": -0.07, "RPBE": 0.01}, {"member": "Sn", "r²SCAN": -0.07, "PBEsol": -0.2, "RPBE": -0.15}, {"member": "Sb", "note": "The guest's places with and without the vacancy are 2.4 Å apart, so the difference between two sites would count as binding."}, {"member": "La", "r²SCAN": 0.84, "PBEsol": 0.64, "RPBE": 0.74}, {"member": "Hf", "r²SCAN": 0.26, "PBEsol": 0.19, "RPBE": 0.23}, {"member": "Ta", "r²SCAN": 0.1, "PBEsol": 0.08, "RPBE": 0.09}, {"member": "W", "note": "Its record lists a doubt.", "r²SCAN": -0.06, "PBEsol": -0.04, "RPBE": -0.09}, {"member": "Re", "note": "Its record lists a doubt.", "r²SCAN": -0.13, "PBEsol": -0.07, "RPBE": -0.13}, {"member": "Ir", "r²SCAN": -0.12, "PBEsol": -0.08}, {"member": "Pt", "note": "The pair falls from its start with hardly any barrier, so that is no resting place."}, {"member": "Au", "note": "Its record lists a doubt.", "r²SCAN": 1.42, "PBEsol": 1.21, "RPBE": 1.24}, {"member": "Bi", "r²SCAN": -0.1, "PBEsol": -0.27, "RPBE": -0.12}]}, {"quantity": "the hop's barrier, in eV", "methods_and_checks": ["Plane-wave PAW DFT, on paths that a learned potential proposed, in cells of 100 to 120 atoms that learned potentials quenched. The other methods are single points on them, and PBEsol's and RPBE's are scaled to their own volumes. This sort of host hasn't been checked. In metallic glasses, changes between guests in the main method's mean activation over the host's own atom missed those in measured activation energies of diffusion by 105% of their size. Sites differ, and one guest's barriers in one host scatter by a median 60% of their mean."], "members": [{"member": "Li", "note": "The guest hardly rests at its start, as its path rises by under 0.05 eV, on the band or in the single points."}, {"member": "Be", "note": "Its record lists a doubt.", "r²SCAN": 0.22, "PBEsol": 0.19, "RPBE": 0.27}, {"member": "B", "r²SCAN": 0.57, "PBEsol": 0.54, "RPBE": 0.57}, {"member": "Na", "r²SCAN": 0.4, "PBEsol": 0.44, "RPBE": 0.35}, {"member": "Mg", "note": "Its record lists a doubt.", "r²SCAN": 0.29, "PBEsol": 0.23, "RPBE": 0.29}, {"member": "Al", "note": "Its record lists a doubt.", "r²SCAN": 0.87, "PBEsol": 0.76, "RPBE": 0.81}, {"member": "Si", "note": "Its record lists a doubt.", "r²SCAN": 1.24, "PBEsol": 1.31, "RPBE": 1.08}, {"member": "P", "r²SCAN": 1.56, "PBEsol": 1.7, "RPBE": 1.54}, {"member": "Ti", "r²SCAN": 1.15, "PBEsol": 1.36, "RPBE": 1.15}, {"member": "V", "r²SCAN": 1.08, "PBEsol": 1.61, "RPBE": 1.24}, {"member": "Cr"}, {"member": "Mn"}, {"member": "Fe"}, {"member": "Co"}, {"member": "Ni"}, {"member": "Cu", "r²SCAN": 0.37, "PBEsol": 0.42, "RPBE": 0.48}, {"member": "Zn", "note": "Its record lists a doubt.", "r²SCAN": 0.12, "PBEsol": 0.22, "RPBE": 0.17}, {"member": "Ga", "r²SCAN": 0.31, "PBEsol": 0.36, "RPBE": 0.33}, {"member": "Ge", "r²SCAN": 0.72, "PBEsol": 0.77, "RPBE": 0.68}, {"member": "Y", "r²SCAN": 0.64, "PBEsol": 0.73, "RPBE": 0.56}, {"member": "Zr", "r²SCAN": 1.09, "PBEsol": 1.28, "RPBE": 1.01}, {"member": "Nb", "r²SCAN": 1.74, "PBEsol": 1.86, "RPBE": 1.6}, {"member": "Mo", "note": "Its record lists a doubt.", "r²SCAN": 2.34, "PBEsol": 2.65, "RPBE": 2.35}, {"member": "Ru", "r²SCAN": 1.84, "PBEsol": 2.0, "RPBE": 1.73}, {"member": "Rh", "r²SCAN": 0.91, "PBEsol": 1.06, "RPBE": 0.84}, {"member": "Pd", "r²SCAN": 0.26, "PBEsol": 0.36, "RPBE": 0.35}, {"member": "Ag", "r²SCAN": 0.43, "PBEsol": 0.41, "RPBE": 0.38}, {"member": "In", "r²SCAN": 0.27, "PBEsol": 0.36, "RPBE": 0.23}, {"member": "Sn", "r²SCAN": 0.63, "PBEsol": 0.68, "RPBE": 0.56}, {"member": "Sb", "note": "Its record lists a doubt.", "r²SCAN": 0.85, "PBEsol": 0.73, "RPBE": 0.64}, {"member": "La", "r²SCAN": 0.71, "PBEsol": 0.85, "RPBE": 0.66}, {"member": "Hf", "r²SCAN": 1.16, "PBEsol": 1.34, "RPBE": 1.09}, {"member": "Ta", "r²SCAN": 1.71, "PBEsol": 1.88, "RPBE": 1.71}, {"member": "W", "note": "Its record lists a doubt.", "r²SCAN": 2.5, "PBEsol": 2.71, "RPBE": 2.41}, {"member": "Re", "note": "Its record lists a doubt.", "PBEsol": 3.01, "RPBE": 2.93}, {"member": "Ir", "r²SCAN": 1.52, "PBEsol": 1.61, "RPBE": 1.43}, {"member": "Pt", "note": "The guest hardly rests at its start, as its path rises by under 0.05 eV, on the band or in the single points."}, {"member": "Au", "note": "Its record lists a doubt.", "PBEsol": 1.87, "RPBE": 1.89}, {"member": "Bi", "r²SCAN": 0.47, "PBEsol": 0.59, "RPBE": 0.47}]}, {"quantity": "the energy of forming the vacancy beside the guest and making the hop, over that for the host's own atom, in eV", "methods_and_checks": ["Plane-wave PAW DFT, on paths that a learned potential proposed, in cells of 100 to 120 atoms that learned potentials quenched. The other methods are single points on them, and PBEsol's and RPBE's are scaled to their own volumes. This sort of host hasn't been checked. In metallic glasses, changes between guests in the main method's mean activation over the host's own atom missed those in measured activation energies of diffusion by 105% of their size. Sites differ, and one guest's barriers in one host scatter by a median 60% of their mean."], "members": [{"member": "Li", "note": "The guest hardly rests at its start, as its path rises by under 0.05 eV, on the band or in the single points."}, {"member": "Be", "note": "Its record lists a doubt.", "r²SCAN": -0.77, "PBEsol": -0.91, "RPBE": -0.65}, {"member": "B", "note": "The guest's places with and without the vacancy are 1.1 Å apart, so the difference between two sites might count as binding."}, {"member": "Na", "r²SCAN": -0.7, "PBEsol": -0.83, "RPBE": -0.74}, {"member": "Mg", "note": "The guest's places with and without the vacancy are 1.5 Å apart, so the difference between two sites might count as binding."}, {"member": "Al", "note": "The guest's places with and without the vacancy are 1.5 Å apart, so the difference between two sites might count as binding."}, {"member": "Si", "note": "The guest's places with and without the vacancy are 1.6 Å apart, so the difference between two sites might count as binding."}, {"member": "P", "r²SCAN": 0.62, "PBEsol": 0.62, "RPBE": 0.58}, {"member": "V", "r²SCAN": 0.05, "PBEsol": 0.34, "RPBE": 0.2}, {"member": "Cr"}, {"member": "Mn"}, {"member": "Fe"}, {"member": "Co"}, {"member": "Ni"}, {"member": "Cu", "r²SCAN": -0.5, "PBEsol": -0.62, "RPBE": -0.38}, {"member": "Zn", "note": "Its record lists a doubt.", "r²SCAN": -0.91, "PBEsol": -1.01, "RPBE": -0.83}, {"member": "Ga", "r²SCAN": -0.78, "PBEsol": -0.86, "RPBE": -0.66}, {"member": "Ge", "r²SCAN": -0.27, "PBEsol": -0.29, "RPBE": -0.29}, {"member": "Y", "r²SCAN": -0.82, "PBEsol": -0.76, "RPBE": -0.92}, {"member": "Zr", "r²SCAN": -0.3, "PBEsol": -0.24, "RPBE": -0.34}, {"member": "Nb", "r²SCAN": 0.58, "PBEsol": 0.49, "RPBE": 0.48}, {"member": "Mo", "note": "Its record lists a doubt.", "r²SCAN": 1.29, "PBEsol": 1.36, "RPBE": 1.31}, {"member": "Ru", "r²SCAN": 0.84, "PBEsol": 0.75, "RPBE": 0.75}, {"member": "Rh", "r²SCAN": -0.04, "PBEsol": -0.15}, {"member": "Pd", "r²SCAN": -0.55, "PBEsol": -0.65, "RPBE": -0.43}, {"member": "Ag", "r²SCAN": -0.59, "PBEsol": -0.79, "RPBE": -0.6}, {"member": "In", "r²SCAN": -0.99, "PBEsol": -0.93, "RPBE": -0.93}, {"member": "Sn", "r²SCAN": -0.45, "PBEsol": -0.49, "RPBE": -0.44}, {"member": "Sb", "note": "The guest's places with and without the vacancy are 2.4 Å apart, so the difference between two sites would count as binding."}, {"member": "La", "r²SCAN": -1.28, "PBEsol": -1.16, "RPBE": -1.23}, {"member": "Hf", "r²SCAN": -0.25, "PBEsol": -0.22, "RPBE": -0.29}, {"member": "Ta", "r²SCAN": 0.46, "PBEsol": 0.43, "RPBE": 0.47}, {"member": "W", "note": "Its record lists a doubt.", "r²SCAN": 1.41, "PBEsol": 1.38, "RPBE": 1.35}, {"member": "Re", "note": "Its record lists a doubt.", "PBEsol": 1.72, "RPBE": 1.91}, {"member": "Ir", "r²SCAN": 0.49, "PBEsol": 0.32, "RPBE": 0.39}, {"member": "Pt", "note": "The guest hardly rests at its start, as its path rises by under 0.05 eV, on the band or in the single points."}, {"member": "Au", "note": "Its record lists a doubt.", "r²SCAN": -0.65, "PBEsol": -0.7, "RPBE": -0.5}, {"member": "Bi", "r²SCAN": -0.58, "PBEsol": -0.51, "RPBE": -0.56}]}]}